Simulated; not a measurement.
{"formula": "GaAlS3", "space_group": "Cc", "property": "Seebeck coefficient against doping and temperature", "of": {"carriers": "holes"}, "method": {"name": "Boltzmann equation at a constant relaxation time, on r²SCAN's bands with spin–orbit coupling", "program": "The DFT code and BoltzTraP2 26.3.1", "known_error": "In our only tests with gaps over 1 eV in r²SCAN, on three oxides and TiCoSb, whose gaps reach 2.2 eV, it fell short of all 14 measured coefficients, typically by a third."}, "notes": ["BoltzTraP2 interpolated the bands from 288 k-points that symmetry leaves distinct, and misses further points near the edges by about 1 meV.", "Each mass is that of one parabolic band with as many holes and the same conductivity or Seebeck coefficient.", "While one sign of carrier conducts, the coefficient depends on how the relaxation time changes with energy, and not on its length. The second set of values has scattering in proportion to the density of states, which in doped crystals missed measurements by more, nearly always falling short, and sometimes had the wrong sign.", "The highest power factor is sought among the dopings of 10¹⁷ to 10²¹ per cm³ that give the coefficient the carriers' own sign, and leave the Fermi level within 0.5 eV of the gap.", "Doping only moves the Fermi level in the static crystal's bands, which is crude at 10²¹ per cm³. Phonon drag and polarons are left out, and whether the crystal can be so doped or so heated isn't calculated.", "The remaining notes are on the crystal's structure and ground state.", "The gap in r²SCAN is typically 20 to 30% too narrow, by our tests."], "caution": "Some of these results are doubtful; see the notes after them.", "values": {"net_doping_per_cm3": [1e+18, 1e+19, 1e+20, 1e+21], "seebeck_coefficient_microvolt_per_K": {"300 K": [647, 449, 255, 90], "600 K": [726, 528, 331, 142], "900 K": [762, 564, 366, 169]}, "seebeck_coefficient_with_scattering_by_density_of_states_microvolt_per_K": {"300 K": [599, 402, 209, 64], "600 K": [698, 500, 305, 139], "900 K": [756, 558, 361, 178]}, "seebeck_coefficient_by_axis_microvolt_per_K": {"best conducting": {"300 K": [651, 453, 258, 96], "600 K": [733, 534, 337, 149], "900 K": [768, 570, 371, 174]}, "second": {"300 K": [624, 426, 229, 49], "600 K": [686, 487, 289, 94], "900 K": [718, 520, 322, 124]}, "third": {"300 K": [645, 447, 251, 60], "600 K": [696, 497, 299, 96], "900 K": [721, 523, 324, 121]}}, "conductivity_over_relaxation_time_1e18_per_ohm_m_s": {"300 K": [0.017, 0.17, 1.6, 14], "600 K": [0.014, 0.14, 1.4, 12], "900 K": [0.012, 0.12, 1.2, 11]}, "conductivity_over_relaxation_time_by_axis_1e18_per_ohm_m_s": {"best conducting": {"300 K": [0.041, 0.41, 4.1, 35], "600 K": [0.036, 0.36, 3.5, 33], "900 K": [0.033, 0.33, 3.3, 31]}, "second": {"300 K": [0.0059, 0.059, 0.56, 3.4], "600 K": [0.0038, 0.038, 0.36, 2.6], "900 K": [0.0027, 0.027, 0.27, 2.1]}, "third": {"300 K": [0.0033, 0.033, 0.32, 2.5], "600 K": [0.0024, 0.024, 0.23, 1.8], "900 K": [0.0018, 0.018, 0.18, 1.4]}}, "fermi_level_below_the_valence_band_top_eV": {"300 K": [-0.13, -0.07, -0.01, 0.09], "600 K": [-0.32, -0.2, -0.08, 0.07], "900 K": [-0.53, -0.35, -0.17, 0.04]}, "conductivity_mass_in_electron_masses": {"300 K": [1.7, 1.7, 1.7, 2.1], "600 K": [2.0, 2.0, 2.0, 2.3], "900 K": [2.3, 2.3, 2.3, 2.5]}, "seebeck_mass_in_electron_masses": {"300 K": [3.3, 3.3, 3.3, 3.2], "600 K": [3.0, 3.0, 3.0, 2.8], "900 K": [2.7, 2.7, 2.6, 2.4]}, "highest_power_factor_over_relaxation_time_1e10_W_per_m_K2_s": {"300 K": 13, "600 K": 26, "900 K": 33}, "doping_at_that_power_factor_per_cm3": {"300 K": 4e+20, "600 K": 7e+20, "900 K": 9e+20}, "seebeck_coefficient_at_that_power_factor_microvolt_per_K": {"300 K": 156, "600 K": 172, "900 K": 182}, "gap_of_these_bands_eV": 2.76}, "structure": {"cell": {"a": 11.277, "b": 6.476, "c": 7.04, "beta": 121.31}, "sites": [["Ga", "4a", 0, 0.0996, 0], ["Al", "4a", 0.1583, 0.4325, 0.4885], ["S", "4a", 0.127, 0.09, 0.3844], ["S", "4a", 0.2933, 0.4208, 0.8701], ["S", "4a", 0.4588, 0.0887, 0.3562]], "relaxed_in": "r²SCAN", "starting_structure": "a calculated one, made by putting other elements into a structure from the Materials Project or the Crystallography Open Database and relaxing it with the learned potential PET-OMat"}, "ground_state": {"method": "r²SCAN", "program": "dft", "energy_above_hull_meV_per_atom": 10, "magnetic_order": "none"}, "notes_on_the_results": {"notes": ["The bands have a gap of 2.76 eV, against a gap of 2.76 eV without spin–orbit coupling.", "Within 0.3 eV of their top, the valence bands have maxima at Γ (one valley).", "The values without an axis are for grains of all orientations side by side. In so low a symmetry the axes are the conductivity's principal ones, which are found anew at each doping and temperature. It can conduct under 5% as well along the third as it does at best, so the coefficient there is of little use.", "The remaining notes are on the crystal's structure and ground state.", "The crystal lies 10 meV per atom above another structure of this formula, one built by analogy with a form of GaCrSe₃, in space group Pnma."]}, "run_times": {"this_property": ["r²SCAN+SOC single point with band energies, 3 runs (10 atoms, 48 k-points): from 16 s (bands at 55 k-points) to 36 s (bands at 228 k-points) on 16 vCPUs (AMD EPYC), summing to 70 s.", "BoltzTraP2, band interpolation and Boltzmann transport (10 atoms, 16 bands, 288 irreducible k-points): 7 s on 4 vCPUs (Intel Xeon).", "BoltzTraP2, band interpolation and search for valleys (10 atoms, 16 bands, 288 irreducible k-points): 4 s on 4 vCPUs (Intel Xeon).", "Together these used 19 vCPU-minutes."]}}